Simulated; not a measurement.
{"formula": "NaCdAs", "space_group": "Pnma", "property": "dielectric response", "method": {"name": "r²SCAN perturbation theory, at 0 K", "program": "dft", "known_error": "In our tests against measurements, in r²SCAN, electronic permittivities were typically 5% off (81 crystals)."}, "caution": "Some of these results are doubtful; see the notes after them.", "values": {"static_permittivity": null, "electronic_permittivity": null, "ionic_permittivity": null, "refractive_index": null, "principal_refractive_indices": null, "birefringence": null, "reflectance_below_the_gap": null, "electronic_polarisability_Å3_per_formula_unit": null, "static_permittivity_tensor": null, "electronic_permittivity_tensor": null, "born_charges_e": null, "infrared_active_frequencies_cm-1": null, "permittivity_that_each_adds": null, "other_optical_frequencies_cm-1": null, "highest_polar_longitudinal_frequency_cm-1": null}, "structure": {"cell": {"a": 7.549, "b": 4.461, "c": 8.071}, "sites": [["Na", "4c", 0.018, 0.25, 0.1741], ["Cd", "4c", 0.1507, 0.25, 0.5749], ["As", "4c", 0.2782, 0.25, 0.8912]], "relaxed_in": "r²SCAN", "starting_structure": "a measured one from the Crystallography Open Database"}, "ground_state": {"method": "r²SCAN", "program": "dft", "energy_above_hull_meV_per_atom": 0, "magnetic_order": "none"}, "notes_on_the_results": {"notes": ["The k-mesh may be coarse for the vibrations. It wasn't refined further, since a small error in their forces would change the static permittivity by under 4%.", "The numbers that follow are only as calculated, and are too unsure to count as results. In r²SCAN the gap is only 0.09 eV, under our limit of 0.1 eV, below which the response to a field may not be converged.", "Electronic permittivity ε∞, with the ions held: 12.95 along a, 16.18 along b and 14.80 along c, with a mean of 14.64. Well below the gap and above the vibrations, the mean gives a refractive index of 3.826, and the birefringence is 0.424. The least direct gap is only 0.09 eV in r²SCAN, whose gaps are usually too narrow, so the electronic permittivity and the figures that grow with it may be too large. In our tests r²SCAN's ε∞ was 7% above measurement in GaAs, but 29% in Cu₂O, whose band edge has d states.", "Born charges in e, as means over directions: Na +1.23, Cd +2.15 (principal values +1.47, +2.22 and +2.75), As −3.37 (principal values −3.83, −3.45 and −2.83).", "Static permittivity, with the ions free and the cell held: 24.2 along a, 25.6 along b and 24.2 along c, with a mean of 24.7. Of the 10.0 that the ions add to the mean permittivity, 2.29 comes from the vibration at 144 cm⁻¹ (kinetic energy 43% As, 42% Na and 15% Cd), 1.98 from that at 154 cm⁻¹ (60% As and 40% Cd) and 1.48 from that at 89 cm⁻¹ (60% Cd, 28% As and 12% Na). The polar vibrations' mean frequency, weighted by what each adds and taken over inverse squares, is 128 cm⁻¹.", "Optical vibrations at Γ, without the longitudinal shift, run from 51 to 186 cm⁻¹, and number 33. The lowest optical vibration's kinetic energy is 71% Cd and 29% As, and the highest one's 68% As and 24% Na. With the field that a long polar wave brings, the highest frequency in any direction is 199 cm⁻¹, and that vibration's kinetic energy is 59% As, 24% Cd and 16% Na.", "The remaining notes are on the crystal's structure and ground state.", "Learned potentials relaxed some other structures of this formula and put them higher, and DFT didn't calculate them, so one may still be lower.", "In r²SCAN, a gap as narrow as this crystal's is often half the real one, or less."]}, "run_times": {"this_property": ["r²SCAN DFPT Γ-point phonons, permittivity and Born charges with their ground state (12 atoms, 144 k-points, 686-point k-mesh for the density and further k-points of its own for the field's response): 2.8 min on 16 vCPUs (AMD EPYC)."]}}